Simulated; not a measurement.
{"formula": "YAl2N3", "space_group": "Cmc2_1", "property": "Bader charges", "method": {"name": "r²SCAN, with Bader's analysis of the density", "program": "our DFT code", "known_error": "In our tests on over 100 crystals, our DFT code's and VASP's mean charges of an element differed by 0.01 e in the median, and by about 0.3 e at most, in perchlorates, where our DFT code's match a calculation with all the electrons."}, "notes": ["Sites are numbered by element in the order of the structure's list, and are given only where an element's atoms differ by 0.05 e or more.", "A Bader charge is not an oxidation state: in a salt it's usually smaller, and in an alloy it also counts how the atoms share the space.", "Our own script averages the atoms' charges, and gives any maximum of the density on a bond between two like atoms of a non-metal or metalloid to those atoms.", "The remaining notes are on the crystal's structure and ground state.", "The gap in r²SCAN is typically 20 to 30% too narrow, by our tests."], "values": {"mean_charges_e": {"Y": 2.03, "Al": 2.48, "N": -2.33}, "charges_of_unlike_sites_e": {"N1": -2.25, "N2": -2.37}, "mean_basin_volumes_Å3": {"Y": 13.7, "Al": 3.8, "N": 17.7}}, "structure": {"cell": {"a": 10.126, "b": 5.737, "c": 5.126}, "sites": [["Y", "4a", 0, 0.1934, 0], ["Al", "8b", 0.1756, 0.3348, 0.4737], ["N", "4a", 0, 0.2114, 0.5281], ["N", "8b", 0.1942, 0.3622, 0.1092]], "relaxed_in": "r²SCAN", "starting_structure": "a calculated one from the Materials Project"}, "ground_state": {"method": "r²SCAN", "program": "our DFT code", "energy_above_hull_meV_per_atom": 99, "magnetic_order": "none"}, "run_times": {"this_property": ["Our DFT code, r²SCAN single point with Bader charges (12 atoms, 256 k-points): 17 s on 4 vCPUs (AMD EPYC)."]}}